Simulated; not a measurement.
{"formula": "K4BiNp3S8", "space_group": "R-3m", "property": "magnetic ground state among collinear orders", "method": {"name": "r²SCAN+rVV10", "program": "dft", "known_error": "On compounds of Ce, Yb and the actinides in our tests, it told rightly whether a magnet has a net moment or is an antiferromagnet in 29 of 41, and gave moments to 30 of 43 that have no magnetic order."}, "notes": ["The moments are spins alone, and a site's is that within a sphere whose radius is about 0.4 of its atom's shortest bond.", "The values with spin–orbit coupling rest on a further run, with no atom moved and the spins started along c. All the others leave it out. A small change in an actinide's spin doesn't show that the coupling matters little.", "A partly filled 5f shell has several states in r²SCAN, and a calculation can end in one that is up to 0.1 eV per atom above the lowest, with another gap and another ranking of the magnetic orders.", "The moments on neptunium are the spins alone, without the orbital moment, which opposes the spin and is usually as large or larger. The real moments on neptunium, and their order, may be quite different, or they may vanish.", "r²SCAN puts the filled 5f levels of neptunium too high and the empty ones too low, so the real gap may be much wider than r²SCAN's.", "The ground state's two gaps alone don't show whether spin–orbit coupling has inverted the bands.", "With spin–orbit coupling a gap in r²SCAN+rVV10 is usually too narrow, unless the bands are inverted, so it needn't be nearer the real one than the gap without."], "caution": "Some of these results are doubtful; see the notes after them.", "values": {"magnetic_order": "ferromagnetic", "kind_of_order_is_decided_in_this_method": false, "net_moment_μB_per_formula_unit": 12.0, "magnetisation_T": 0.32, "site_moments_μB": {"Np": 3.67}, "with_spin_orbit": {"sizes_of_spin_moments_μB": {"Np": 3.52}, "net_spin_moment_μB_per_formula_unit": 11.61}, "without_it_on_the_same_k_points": {"sizes_of_spin_moments_μB": {"Np": 3.67}, "net_spin_moment_μB_per_formula_unit": 12.0}, "list_of_orders": [{"order": "spins opposed in none of the Np–Np pairs at 4.13 Å, none at 7.15 Å and all at 7.67 Å", "energy_meV_per_magnetic_atom": -3.2}, {"order": "spins opposed in 2/3 of the Np–Np pairs at 4.13 Å, 1/3 at 7.15 Å and 1/3 at 7.67 Å", "energy_meV_per_magnetic_atom": -1.0}, {"order": "spins opposed in 2/3 of the Np–Np pairs at 4.13 Å, 2/3 at 7.15 Å and 1/3 at 7.67 Å", "energy_meV_per_magnetic_atom": -0.6}, {"order": "spins opposed in 2/3 of the Np–Np pairs at 4.13 Å, 2/3 at 7.15 Å and 2/3 at 7.67 Å", "energy_meV_per_magnetic_atom": -0.1}, {"order": "parallel spins", "energy_meV_per_magnetic_atom": 0}]}, "structure": {"cell": {"a": 8.281, "c": 21.828}, "sites": [["K", "3a", 0, 0, 0], ["K", "9e", 0.5, 0, 0], ["Bi", "3b", 0, 0, 0.5], ["Np", "9d", 0.5, 0, 0.5], ["S", "6c", 0, 0, 0.2361], ["S", "18h", 0.1655, 0.8345, 0.0964]], "relaxed_in": "r²SCAN+rVV10", "starting_structure": "a calculated one from the Alexandria database"}, "ground_state": {"method": "r²SCAN+rVV10", "program": "dft", "energy_above_hull_meV_per_atom": 0}, "notes_on_the_results": {"notes": ["By their coarse meshes of k-points, the list's energies can be several meV off.", "The magnetic order is undecided, since the lowest states are too close to rank with confidence. One of them has opposed spins and no net moment, and the values are for another.", "This is the lowest state found from five collinear starts. The list's distances and energies, per Np, are from rougher runs with fewer k-points, on the structure relaxed from parallel spins. With the two compared states relaxed and with the full k-points, the best other state lies within 0.1 meV per Np of it. The gap depends on the order: in r²SCAN+rVV10 and on the same k-points, another state, with opposed spins and no net moment, has a gap that is 0.16 eV wider."]}}